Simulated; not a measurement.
{"formula": "TaPdAl2", "space_group": "P4/mmm", "property": "optical response and colour of a metal", "method": {"name": "r²SCAN", "program": "dft", "known_error": "In our tests on 21 metals, its reflectance near 633 nm missed the measured one by 4 percentage points in the median, but by 19 to 28 in copper, TiN and AuAl₂, and in an earlier test by 38 in VN."}, "notes": ["The spectrum is that of independent particles, without local fields or spin–orbit coupling. The free electrons' damping isn't calculated, but taken as 0.1 eV. The transitions between bands are smeared by 0.1 eV, and their lifetimes, which would smooth peaks and dips, are left out.", "A reflectance is a flat surface's at normal incidence, and the colour is that of its mirror reflection in daylight. They and ε are means over polarisations. The film is free-standing and has that mean ε, and the sunlight is AM1.5G. The sphere is far smaller than the wavelength, and a value for a range is a mean over photon energy. The dip is the lowest clear local minimum from 390 to 750 nm, and its place is only rough.", "The lowest plasmon is taken as the first energy at which ε₁ rises through zero with an ε₂ under 2, or under 5 if that zero is sharp. The strongest peak of energy loss can lie far higher. Over 8 eV ε₁ often grazes zero, so the plasmon can be many eV wide, and another zero could have counted. Its energy hasn't been tested against measurement."], "values": {"unscreened_plasma_energy_of_free_electrons_eV": 4.64, "least_unscreened_plasma_energy_over_polarisations_eV": 4.42, "polarisation_of_plasmon_and_onset": "none, as they are those of the mean ε", "lowest_plasmon_eV": 17.74, "interband_onset_eV": null, "reflectance_percent": {"450 nm": 53, "550 nm": 52, "633 nm": 53, "650 nm": 53}, "permittivity_at_633_nm": {"ε1": 2.4, "ε2": 21}, "dip_in_reflectance": {"wavelength_nm": 480, "reflectance_percent": 50}, "interband_ε2": {"0.5 eV": 31, "0.75 eV": 31, "1 eV": 30, "1.25 eV": 30, "1.5 eV": 28, "2 eV": 21, "3 eV": 16, "5 eV": 7.7}, "colour_CIELAB": {"L*": 77, "a*": 2, "b*": 0, "C*": 2}, "sunlight_absorbed_by_an_opaque_piece_percent": 43, "daylight_through_a_10_nm_film_percent": 22, "width_of_hyperbolic_range_eV": 0.0, "absorption_of_a_small_sphere_in_water_um2_per_um3": {"400 to 700 nm": 13, "700 to 1350 nm": 4.9}, "mean_interband_ε2_from_800_to_2500_nm": 30}, "structure": {"cell": {"a": 2.883, "c": 7.381}, "sites": [["Ta", "1a", 0, 0, 0], ["Pd", "1b", 0, 0, 0.5], ["Al", "2h", 0.5, 0.5, 0.274]], "relaxed_in": "r²SCAN", "starting_structure": "a calculated one from the Alexandria database"}, "ground_state": {"method": "r²SCAN", "program": "dft", "energy_above_hull_meV_per_atom": 66, "magnetic_order": "none"}, "notes_on_the_results": {"notes": ["The free electrons' plasma energy is 4.64 eV (4.7 across c and 4.4 along c). The mean ε₁ first rises through zero at 0.93 eV, but with an ε₂ of 33 that is too damped to count as a plasmon. The lowest zero that is sharp, or has little loss, is the plasmon at 17.74 eV.", "The mean ε₂ of the transitions between bands is already over 1 at 0.3 eV, the lowest energy that is looked at, so no onset is given. A clear window, in which it stays under 1 just above the plasmon, is looked for only where the plasmon lies under 5 eV.", "At 633 nm, by axis, ε is 4.9 + 21i across c and −2.6 + 21i along c. Depending on the polarisation, it reflects 51% across c and 57% along c, a contrast of 6 points.", "The absorption of a small sphere of it in water has no strong, clear peak between 0.5 and 5 eV, but rises to 64 μm² per μm³ by 5 eV. The sphere's plasmon needs ε₁ near −3.5 and a small ε₂.", "From 0.90 eV to 2.35 eV, ε₁ is negative for one polarisation and positive for another, and that is the widest of several such stretches. But to count as hyperbolic it has to be larger in size than ε₂ in both, and no such range is 0.05 eV wide. Within that stretch it comes nearest at 1.42 eV, where ε is 6.1 + 27i across c and −8.0 + 36i along c."]}, "run_times": {"this_property": ["r²SCAN single point with independent-particle optics (4 atoms, 968 k-points, 484-point k-mesh for the optics, 49 bands, k·p interpolation between the k-points): 34 s on 4 vCPUs (AMD EPYC)."]}}